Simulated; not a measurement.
{"formula": "PbLaBr5", "space_group": "P2_1/m", "property": "orbital make-up of the electronic states", "method": {"name": "r²SCAN+rVV10, with Löwdin's projections of the states", "program": "our DFT code", "known_error": "In our tests on 61 crystals, our DFT code and VASP agreed within 0.05 eV on a centre and 1 point on a share nine times in ten, but another choice of orbitals often changes a share by 10 to 60% of itself, and typically moves a centre by 0.1 eV, or by 0.3 for an early metal's d and 0.7 for a metal's p."}, "notes": ["Our DFT code projects the states on free atoms' orbitals, made orthogonal by Löwdin's method, and our own script averages over energy, so counts and shares are approximate.", "A shell's centre is the mean energy of the middle 80% of its filled states, over all its element's atoms, and its marks are the means around their 10% and 90% points. Its count includes its share of the bonds, so a formally empty shell has one too.", "Energies are from the valence-band top, and states are counted down to −12 eV, or −17 for Pb 6s, Pb 6p, La 5d and Br 4p. A shell may have gaps between its marks, so its centre is a mean and needn't be a level. Weight in a distant band can pull a mark far out, and the centre too.", "The shares of the highest filled and the lowest empty state are means over any states that are degenerate with them. Those within 0.3 eV can differ, since a flatter band nearby can outweigh that state.", "The rest of the states lies in shells that aren't named, such as most elements' outer s, or in no orbital, as between the atoms. Most metals' empty p shells aren't projected on, so their neighbours' counts and shares take in part of that weight.", "The d shell of La is wide enough to take in part of the neighbours' states, so its weight in the filled states can be too high.", "The f shell of La is empty in the free atom, so its count is mixed in from other states, and its weight in the filled states depends much on the projection.", "r²SCAN puts the empty f levels of La too low, so their share of the lowest empty states can be too high.", "These states are calculated without spin–orbit coupling, which would split Br 4p and Pb 6p.", "The remaining notes are on the crystal's structure and ground state.", "Without spin–orbit coupling, the gap in r²SCAN+rVV10 of a halide of Tl or Pb is typically about 10% too narrow.", "With spin–orbit coupling a gap in r²SCAN+rVV10 is usually too narrow, so it needn't be nearer the real one than the gap without."], "structure": {"cell": {"a": 7.848, "b": 4.42, "c": 13.523, "beta": 88.76}, "sites": [["Pb", "2e", 0.0709, 0.25, 0.1426], ["La", "2e", 0.5777, 0.25, 0.6549], ["Br", "2e", 0.1603, 0.25, 0.9284], ["Br", "2e", 0.308, 0.25, 0.4868], ["Br", "2e", 0.649, 0.25, 0.2813], ["Br", "2e", 0.6407, 0.25, 0.8725], ["Br", "2e", 0.9468, 0.25, 0.6739]], "relaxed_in": "r²SCAN+rVV10", "starting_structure": "a calculated one from the Alexandria database"}, "values": {"filled_shells": {"Pb 6s": {"electrons_per_atom": 2.0, "centre_eV": -6.15, "lower_mark_eV": -7.0, "upper_mark_eV": -0.6}, "Pb 6p": {"electrons_per_atom": 1.4, "centre_eV": null, "lower_mark_eV": null, "upper_mark_eV": -1.1}, "La 5d": {"electrons_per_atom": 1.7, "centre_eV": null, "lower_mark_eV": null, "upper_mark_eV": -0.9}, "La 4f": {"electrons_per_atom": 0.2, "centre_eV": -1.19, "lower_mark_eV": -2.2, "upper_mark_eV": -0.3}, "Br 4p": {"electrons_per_atom": 5.4, "centre_eV": -1.39, "lower_mark_eV": -2.7, "upper_mark_eV": -0.3}}, "shares_within_0.3_eV_of_the_valence_band_top_percent": {"Br 4p": 91, "Pb 6s": 6, "La 5d": 1, "Pb 6p": 1, "La 4f": 1, "the rest": 1}, "shares_within_0.3_eV_of_the_conduction_band_bottom_percent": {"La 4f": 36, "La 5d": 34, "Pb 6p": 16, "Br 4p": 9, "the rest": 6}, "shares_of_the_highest_filled_state_percent": {"Br 4p": 88, "Pb 6s": 9, "Pb 6p": 1, "the rest": 1}, "shares_of_the_lowest_empty_state_percent": {"Pb 6p": 36, "La 5d": 25, "La 4f": 22, "Br 4p": 9, "the rest": 8}}, "ground_state": {"method": "r²SCAN+rVV10", "program": "our DFT code", "energy_above_hull_meV_per_atom": 66, "magnetic_order": "none"}, "notes_on_the_results": {"notes": ["Part of Pb 6p lies far down, among the s bands, which pull its lower mark down to −13.3 eV, and can pull its centre too, which comes out at −3.18 eV, so neither is given as a value.", "Part of La 5d lies far down, among the s bands, which pull its lower mark down to −13.1 eV, and can pull its centre too, which comes out at −3.12 eV, so neither is given as a value."]}, "run_times": {"this_property": ["Our DFT code, r²SCAN+rVV10 single point with density of states (14 atoms, 72 k-points, 364-point k-mesh for the density of states): 71 s on 16 vCPUs (Intel Xeon)."]}}